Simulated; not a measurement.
{"formula": "HgZnSe2", "space_group": "Pna2_1", "property": "spontaneous polarisation and its reversal", "method": {"name": "r²SCAN+rVV10, with a search for a non-polar structure from which the Berry phase could be followed, at 0 K", "program": "The DFT code, with our own scripts for that search", "known_error": "In our tests on eight crystals a second program repeated the reference's energy within about 4 meV per atom, but those references all had sound paths to their crystals, and lay less than 200 meV per atom above them."}, "notes": ["The reference was relaxed with its symmetry held, and is given with its own axes, origin and order of sites.", "The search went on to far references, which take a large shear, or a shift of over 1.2 Å for some atom or 0.56 Å as a root mean square.", "Of six far references that were found, DFT was given only the two that a learned potential, PET-OMat, chose after relaxing each itself. No value here is the potential's.", "Spin–orbit coupling, which the path leaves out, may narrow the gap along it, and if it closes the gap the polarisation doesn't hold.", "The remaining notes are on the crystal's structure and ground state.", "Without spin–orbit coupling, a narrow gap in r²SCAN+rVV10 of a compound of Sb, Te, Hg or Tl can be too wide as well as too narrow."], "caution": "Some of these results are doubtful; see the notes after them.", "values": {"spontaneous_polarisation_μC_per_cm2": null, "switching_barrier_upper_bound_meV_per_atom": null, "polar_well_depth_upper_bound_meV_per_atom": null, "ideal_switching_field_upper_bound_MV_per_cm": null, "reference_energy_above_the_crystal_meV_per_atom": 163, "reference_structure": {"space_group": "Pnma", "cell": {"a": 7.468, "b": 6.323, "c": 8.657}, "sites": [["Hg", "4c", 0.0874, 0.25, 0.1099], ["Zn", "4c", 0.0762, 0.25, 0.6272], ["Se", "4c", 0.3985, 0.25, 0.6414], ["Se", "4c", 0.4323, 0.25, 0.1182]]}}, "structure": {"cell": {"a": 7.162, "b": 8.323, "c": 6.83}, "sites": [["Hg", "4a", 0.0875, 0.1241, 0], ["Zn", "4a", 0.0788, 0.6255, 0.0027], ["Se", "4a", 0.0678, 0.6113, 0.6452], ["Se", "4a", 0.0963, 0.1387, 0.6113]], "relaxed_in": "r²SCAN+rVV10", "starting_structure": "a calculated one from the Alexandria database"}, "ground_state": {"method": "r²SCAN+rVV10", "program": "dft", "energy_above_hull_meV_per_atom": 20, "magnetic_order": "none"}, "notes_on_the_results": {"notes": ["No firm polarisation or barrier is given. The reference is a non-polar structure halfway to the reversed crystal, but it has no gap, or one under 0.15 eV, in r²SCAN+rVV10 (whose gaps are usually too narrow). Followed across the little gap that is left, its path gives a polarisation of 54.0 μC/cm² along −c and a barrier of 163 meV per atom, which are too unsure to be given as values. Each atom is taken straight to a nearby place of its kind in the reversed copy, so routes on which a group turns far, and most on which layers slide, aren't tried.", "With no firm path to it, a reference this high says little of how firmly the crystal is polar, and no depth is given for the polar well.", "A far one, in space group C222_1, lies 109 meV per atom above the crystal. It gives no polarisation, since it has no gap, or one under 0.15 eV, in r²SCAN+rVV10 (whose gaps are usually too narrow).", "A far one, in space group P2/c, lies 189 meV per atom above the crystal. It gives no polarisation, since it has no gap, or one under 0.15 eV, in r²SCAN+rVV10 (whose gaps are usually too narrow)."]}, "run_times": {"this_property": ["r²SCAN+rVV10 relaxation, 6 runs (16 atoms): from 13 s (48 k-points, 4 steps) to 61 s (48 k-points, 16 steps) on 16 vCPUs (AMD EPYC), summing to 2.8 min.", "r²SCAN+rVV10 single point with band energies, 10 runs (16 atoms): from 9 s (72 k-points, bands at 16 k-points) to 27 s (54 k-points, bands at 71 k-points) on 16 vCPUs (AMD EPYC), summing to 2.8 min.", "r²SCAN+rVV10 single point with band energies, 2 runs (16 atoms): 48 s (72 k-points, bands at 1 k-point) and 68 s (54 k-points, bands at 6 k-points) on 4 vCPUs (AMD EPYC).", "r²SCAN+rVV10 single point with Berry-phase polarisation, 7 runs (16 atoms, 80 k-points): 2.5 to 5.2 min each on 4 vCPUs (AMD EPYC), summing to 24 min.", "The learned potential PET-OMat, screening of polarisation-switching paths (16 atoms, 6 paths): 27 s on 4 vCPUs (Intel Xeon).", "r²SCAN+rVV10 single point (16 atoms, 96 k-points): 11 s on 16 vCPUs (AMD EPYC).", "r²SCAN+rVV10 single point (16 atoms, 90 k-points): 61 s on 4 vCPUs (AMD EPYC).", "Together these used 3.4 vCPU-hours."]}}